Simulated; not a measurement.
{"formula": "SrYSi4N7", "space_group": "P6_3mc", "property": "second-order optical susceptibility", "method": {"name": "r²SCAN perturbation theory to third order, for the electrons at low frequency with the ions held", "program": "The DFT code, with our own scripts for the figures over directions", "known_error": "In our tests on 17 crystals with gaps over 1.5 eV in r²SCAN, a main entry was typically 15% from the one measured with infrared light and at worst 3 times it, in NaNO₂, and small entries were far rougher."}, "notes": ["The response has local fields but no excitons, and keeps r²SCAN's own gap, which is about 3.5 eV on its k-mesh, though a mesh can miss the band edges.", "d is half of χ⁽²⁾, in Voigt's notation with x along a and z along c. Symmetry, and Kleinman's at low frequency, gives the entries that aren't listed, and all change sign in the inverted crystal.", "A powder's d is Kurtz and Perry's root mean square over orientations, which ignores phase matching. The largest d is a size, without its sign.", "The remaining notes are on the crystal's structure and ground state.", "The gap in r²SCAN is typically 20 to 30% too narrow, by our tests."], "caution": "Some of these results are doubtful; see the notes after them.", "values": {"powder_d_pm_per_V": 2.98, "largest_d_with_pump_and_harmonic_polarised_alike_pm_per_V": 6.11, "light_polarised_for_that_d": "along c", "d_pm_per_V": {"d33": -6.12, "d31": 2.46}, "refractive_indices_for_light_polarised": {"across c": 2.17, "along c": 2.172}, "miller_ratio_pm_per_V": 0.058}, "structure": {"cell": {"a": 6.017, "c": 9.812}, "sites": [["Sr", "2b", "1/3", "2/3", 0], ["Y", "2b", "1/3", "2/3", 0.3696], ["Si", "2a", 0, 0, 0.4463], ["Si", "6c", 0.1738, 0.8262, 0.6791], ["N", "2a", 0, 0, 0.2556], ["N", "6c", 0.1527, 0.8473, 0.5065], ["N", "6c", 0.4882, 0.5118, 0.7309]], "relaxed_in": "r²SCAN", "starting_structure": "a calculated one from the Materials Project"}, "ground_state": {"method": "r²SCAN", "program": "dft", "energy_above_hull_meV_per_atom": 0, "magnetic_order": "none"}, "notes_on_the_results": {"notes": ["Miller's ratio is the powder's d over the cube of the mean linear susceptibility. The run bounds its own numerical error at 0.01 pm/V in an entry of d.", "A vibration at Γ is imaginary, at 56i cm⁻¹, so in r²SCAN the crystal would distort, unless zero-point motion or heat holds it. The values are for the structure as it stands."]}, "run_times": {"this_property": ["r²SCAN DFPT Raman tensors and χ⁽²⁾ with their ground state (26 atoms, 18 k-points, 144-point k-mesh for the density and further k-points of its own for the field's response): 70 s on 16 vCPUs (AMD EPYC)."]}}